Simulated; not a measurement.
{"formula": "Sr2Ir2Ga2B", "space_group": "C2/m", "property": "electric field gradients and quadrupole couplings", "method": {"name": "r²SCAN", "program": "dft", "known_error": "These runs use's own PAW data, which differ from the ground state's."}, "notes": ["The gradients are for atoms at rest. Vzz is the tensor's principal value of largest size. A coupling is the size of eQVzz/h, for the isotope's tabulated quadrupole moment Q (Stone, IAEA, INDC(NDS)-0833, 2021).", "Spin–orbit coupling is left out, which can move the gradients at and beside Ir. In our tests it moved some heavy elements' by next to nothing, and Bi's in Bi₂Se₃ by over half."], "caution": "Some of these results are doubtful; see the notes after them.", "values": {"sites": {"Sr": {"Vzz_1e21_V_per_m2": -2.72, "asymmetry": 0.02, "isotope": "87Sr", "quadrupole_coupling_size_MHz": 20.1, "highest_NQR_line_MHz": 3.34}, "Ir": {"Vzz_1e21_V_per_m2": 9.1, "asymmetry": 0.38, "Vzz_axis": "at 29° to its shortest bond (to B)", "isotope": "191Ir", "quadrupole_coupling_size_MHz": 179, "highest_NQR_line_MHz": 91.9}, "Ga": {"Vzz_1e21_V_per_m2": 8.97, "asymmetry": 0.86, "isotope": "69Ga", "quadrupole_coupling_size_MHz": 37.1, "highest_NQR_line_MHz": 20.7}, "B": {"Vzz_1e21_V_per_m2": -2.27, "asymmetry": 0.16, "isotope": "11B", "quadrupole_coupling_size_MHz": 2.23, "highest_NQR_line_MHz": 1.12}}}, "structure": {"cell": {"a": 11.662, "b": 4.4, "c": 7.624, "beta": 131.36}, "sites": [["Sr", "4i", 0.435, 0, 0.1788], ["Ir", "4i", 0.2001, 0, 0.3082], ["Ga", "4i", 0.1753, 0, 0.6114], ["B", "2a", 0, 0, 0]], "relaxed_in": "r²SCAN", "starting_structure": "a calculated one from the Alexandria database"}, "ground_state": {"method": "r²SCAN", "program": "dft", "energy_above_hull_meV_per_atom": 0, "magnetic_order": "none"}, "notes_on_the_results": {"notes": ["By Löwdin's projections in the DFT code, Ir's d orbitals hold 8.00 electrons, and dxy + dx²−y² − (dxz + dyz)/2 − dz² is +0.06, with z along the axis of Vzz. These counts move charge from anions to cations, so they compare only between sites with like neighbours, and to about 0.03 electron. A positive imbalance makes Vzz more positive, but uneven p orbitals, which aren't counted, often outweigh it.", "The gradient at Ir is less sure than the known error says.", "At Sr, Ga and B, a coarser mesh of k-points may change the gradient by up to a quarter, or by 0.04 × 10²¹ V/m² where it is small.", "Where the asymmetry is near 1, Vzz's sign and axis say little."]}, "run_times": {"this_property": ["r²SCAN single point with electric field gradients (7 atoms, 2,688 k-points): 2.6 min on 4 vCPUs (Intel Xeon).", "r²SCAN single point with electric field gradients on a coarser k-mesh as a check (7 atoms, 1,440 k-points): 71 s on 4 vCPUs (Intel Xeon).", "r²SCAN single point (7 atoms, 672 k-points): 11 s on 16 vCPUs (AMD EPYC).", "Together these used 18 vCPU-minutes."]}}